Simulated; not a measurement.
{"film": "amorphous TeO₂", "guest": "Os", "charge": "+1", "method": "Plane-wave PAW DFT in our DFT code, at Γ, in fixed periodic cells with one added atom of the guest. Many starts were proposed by a learned potential, and r²SCAN found every structure here, with a cutoff of 330 eV, coarse grids and a held total spin. Energies are single points at those structures, with a free spin and the program's search for lower electronic states, in r²SCAN, r²SCAN+rVV10 and PBEsol at 570 eV, and in HSE06 and DD-PBE0 at 510 eV. (The cutoffs are smooth, and the program's warnings quote their upper ends, 10% higher.) Another method may prefer another site, spin or path than r²SCAN's. DD-PBE0 is PBE0 with 1/ε∞ of exact exchange, here 0.22. A full shell with a wide gap was tested for a magnetic state only in r²SCAN. There is no spin–orbit coupling, and no thermal or zero-point term. A cell's highest filled and lowest empty Kohn–Sham levels are given where they lie at the guest, shifted for its images, which can put them outside the gap.", "cells": "The film is modelled by 6 periodic cells, with no surface, which were chosen from 8 for a low energy and a wide gap. First the learned potential PET-MAD-S 1.6 quenched them from the melt at a median rate of about 50 K/ps, with springs to keep hot anions from pairing. r²SCAN, in an earlier build of our DFT code, then aged each by keeping whichever of over 100 local disturbances lowered it, and r²SCAN+rVV10 relaxed it to zero stress. This record uses 2 of them.", "check_against_measurements": "This film and charge haven't been checked. In the method's main check, which it missed, singly charged ions' barriers in SiO₂ and As₂Se₃ were about a quarter too low. Six looser comparisons were from 56% too low to 31% too high, and four disputed or doubtful measurements were missed by factors of 2 to 9.", "known_errors": "Cells' barriers scatter by a median 21% of their mean. A missed chain leaves a barrier too high, and a missed site too low. Searched twice as hard from another seed, 11 barriers under 2.8 eV moved by a mean of 7% (37% at worst). Higher ones are usually too high: 11 moved by a mean of 12% (39% at worst), mostly downwards. The RPA, at r²SCAN's structures, differed from 113 full shells' barriers by a mean of 4%, and VASP's r²SCAN from 14 barriers by 1%. In cells four times as large, 9 barriers at charge +1 moved by a mean of 1.4%, and 3 other saddles weren't found again. Real films have rarer and deeper traps, and other defects, than a few small cells do.", "film_alone": {"atoms_in_a_cell": {"O": 68, "Te": 34}, "density_g_per_cm3": 5.61, "r²SCAN_permittivity_at_Γ_as_a_median_of_three_cells": {"static": 24.56, "optical": 4.49}, "gap_at_Γ_eV": {"r²SCAN": 3.12, "r²SCAN+rVV10": 3.09, "PBEsol": 2.74, "HSE06": 3.91, "DD-PBE0": 4.42}}, "definitions": "A cell's barrier is the highest top on the lowest chain of hops found that takes the guest from its lowest site to a site at least 10 Å away, and counts from the lowest site. The search, in r²SCAN, pulled the guest from the low sites in many directions, ran elastic bands between some of them, converged the saddles that mattered, and relaxed to both sides of each. The other methods were run only at the first site and r²SCAN's one or two highest tops, so they can miss their own highest. It's that atom's own barrier, with no field and no other defect. The charge is the whole cell's, and the barrier has no correction for its images. The film's strain energy is that of its atoms as they stand, with the guest taken away, over the untouched film. Its lasting change compares the last site with the first, each emptied and relaxed. Two of the film's atoms count as bonded up to 0.33 Å over their covalent radii's sum, unless both are Si, Ge, B or P and they share two or more N, O or C neighbours. A bond is listed as broken or made only if their distance also changes by over 0.5 Å, and a metal's contacts with metals, Si or Ge aren't listed.", "this_charge's_mean_energy_over_the_stablest_at_mid-gap_eV": {"r²SCAN": 0.0, "HSE06": 0.02}, "mean_barrier_eV": {"r²SCAN": 4.35, "r²SCAN+rVV10": 4.32, "PBEsol": 3.99, "HSE06": 4.73, "DD-PBE0": 4.63}, "methods_spread_percent_of_r²SCAN's": 17, "methods_agree_on_the_cells'_order": true, "rates": {"about": "log₁₀ of the rate a second of such a move, from each method's mean barrier, with an assumed prefactor of 10¹³ a second, no field, and the film and the charge unchanged. An error of 0.2 eV is 1.5 powers of ten at 400 °C.", "100 °C": {"r²SCAN": -45.8, "r²SCAN+rVV10": -45.3, "PBEsol": -40.9, "HSE06": -50.9, "DD-PBE0": -49.5, "r²SCAN's_slowest_and_fastest_cells": [-49.1, -42.5]}, "400 °C": {"r²SCAN": -19.6, "r²SCAN+rVV10": -19.3, "PBEsol": -16.9, "HSE06": -22.4, "DD-PBE0": -21.7, "r²SCAN's_slowest_and_fastest_cells": [-21.4, -17.7]}}, "by_cell": {"cell 1": {"search": "5 paths that a learned potential proposed, 835 pulls (343 of them drawing together atoms of the film that had lost a bond) and 28 bands met 612 sites and 40 converged saddles, in 48,275 force calls, of which the last 7,665 gained little or nothing. It had gone on from a lower site that was found after it first ended.", "barrier_eV": {"r²SCAN": 4.11, "r²SCAN+rVV10": 4.09, "PBEsol": 3.61, "HSE06": 4.45, "DD-PBE0": 4.34}, "r²SCAN": {"lowest_site": {"film's_bonds_changed": {"broken": {"Te–O": 5}, "made": {"Te–O": 5}}, "neighbours_Å": "O 2.00, O 2.00, O 2.01, O 2.07, O 2.16, Te 2.46", "guest's_Bader_charge_e": 1.44, "cell's_moment_μB": 1.0, "guest's_Hirshfeld_moment_μB": 0.77, "highest_filled_level": {"over_the_film's_valence_edge_eV": 0.93, "share_on_the_guest": 0.52}, "lowest_empty_level": {"over_the_film's_valence_edge_eV": 2.23, "share_on_the_guest": 0.57}, "film's_strain_energy_eV": 6.32, "atoms_within_3.6_Å_of_the_guest_xyz": "O 0.16 0.67 -1.88; O -0.48 -0.23 1.93; O 0.82 1.74 0.57; O -1.33 -1.58 -0.09; O -1.92 0.95 0.26; Te 2.13 -1.22 0.07; Te -2.39 -0.47 1.78; O 3.04 0.01 1.35; Te 1.26 1.91 2.49; Te -2.44 2.10 -1.34; O 0.67 -3.39 -0.71; O 3.12 -0.48 -1.59"}, "highest_top": {"distance_from_the_lowest_site_Å": 4.0, "film's_bonds_changed_since_then": {"broken": {"Te–O": 10}, "made": {"Te–O": 7}}, "neighbours_Å": "O 1.86, O 1.89, O 2.14, Te 2.53, Te 2.63", "guest's_Bader_charge_e": 1.08, "cell's_moment_μB": 1.0, "guest's_Hirshfeld_moment_μB": 0.66, "highest_filled_level": {"over_the_film's_valence_edge_eV": 0.61, "share_on_the_guest": 0.36}, "lowest_empty_level": {"over_the_film's_valence_edge_eV": 1.67, "share_on_the_guest": 0.44}, "film's_strain_energy_eV": 6.9, "atoms_within_3.6_Å_of_the_guest_xyz": "O 1.85 -0.06 -0.12; O -1.10 1.41 -0.61; O 0.13 -0.73 -2.01; Te -0.57 -2.44 -0.34; Te -1.87 -0.51 1.78; O -1.58 -2.39 1.44; O -3.27 -0.54 0.17; O -0.50 -0.60 3.22; O 1.65 2.65 1.29; Te 1.92 1.19 2.52; O 1.50 -2.34 2.11"}, "hops": [{"top_eV": 3.91, "top_is": "the highest point of a pull or a band, as no saddle converged", "neighbours_at_the_top_Å": "O 1.84, O 1.89, O 2.10, O 2.32, Te 2.48", "next_site_eV": 2.12, "neighbours_there_Å": "O 1.76, O 1.86, O 1.87, O 2.06, Te 2.59", "guest_moves_Å": 1.6, "film's_largest_move_Å": 1.6, "lesser_sites_passed": 1}, {"top_eV": 3.86, "top_is": "the highest point of a pull or a band, as no saddle converged", "neighbours_at_the_top_Å": "O 1.90, O 1.92, O 2.08, Te 2.50", "next_site_eV": 0.57, "neighbours_there_Å": "O 1.95, O 1.95, O 2.06, O 2.08, O 2.13, Te 2.48", "guest_moves_Å": 1.7, "film's_largest_move_Å": 1.7}, {"top_eV": 4.11, "top_is": "the highest point of a pull or a band, as no saddle converged", "neighbours_at_the_top_Å": "O 1.86, O 1.89, O 2.14, Te 2.53, Te 2.63", "next_site_eV": 1.9, "neighbours_there_Å": "O 1.98, O 2.01, O 2.09, Te 2.48, Te 2.67, Te 3.38", "guest_moves_Å": 2.3, "film's_largest_move_Å": 1.3, "lesser_sites_passed": 1}, {"top_eV": 4.01, "top_is": "the highest point of a pull or a band, as no saddle converged", "neighbours_at_the_top_Å": "O 2.00, O 2.00, O 2.09, O 2.09, O 2.24, Te 2.47, Te 3.40", "next_site_eV": 1.45, "neighbours_there_Å": "O 1.74, O 1.97, O 2.09, O 2.13, Te 2.58, Te 2.68", "guest_moves_Å": 5.6, "film's_largest_move_Å": 1.7, "lesser_sites_passed": 11}, {"top_eV": 3.68, "top_is": "the highest point of a pull or a band, as no saddle converged", "neighbours_at_the_top_Å": "O 1.88, O 1.99, O 2.04, O 2.24, Te 2.53", "next_site_eV": 1.95, "neighbours_there_Å": "O 1.99, O 2.02, O 2.07, O 2.10, O 2.40, Te 2.47", "guest_moves_Å": 1.5, "film's_largest_move_Å": 3.0, "lesser_sites_passed": 6}, {"top_eV": 3.89, "top_is": "the highest point of a pull or a band, as no saddle converged", "neighbours_at_the_top_Å": "O 1.95, O 1.99, O 2.08, O 2.45, Te 2.52, O 2.61", "next_site_eV": 3.63, "neighbours_there_Å": "O 1.97, O 2.00, O 2.06, O 2.21, Te 2.50, Te 2.56", "guest_moves_Å": 1.0, "film's_largest_move_Å": 0.8}], "film's_bonds_changed_at_the_end": {"broken": {"Te–O": 18}, "made": {"Te–O": 14}}, "lasting_change_in_the_film_eV": 1.43}}, "cell 2": {"search": "343 pulls (141 of them drawing together atoms of the film that had lost a bond) and 8 bands met 275 sites and 9 converged saddles, in 19,461 force calls, of which the last 7,730 gained little or nothing.", "barrier_eV": {"r²SCAN": 4.6, "r²SCAN+rVV10": 4.55, "PBEsol": 4.36, "HSE06": 5.01, "DD-PBE0": 4.92}, "r²SCAN": {"lowest_site": {"film's_bonds_changed": {"broken": {"Te–O": 2}, "made": {"Te–O": 2}}, "neighbours_Å": "O 2.00, O 2.01, O 2.01, O 2.05, Te 2.46, O 2.48", "guest's_Bader_charge_e": 1.31, "cell's_moment_μB": 1.0, "guest's_Hirshfeld_moment_μB": 0.77, "highest_filled_level": {"over_the_film's_valence_edge_eV": 1.1, "share_on_the_guest": 0.55}, "lowest_empty_level": {"over_the_film's_valence_edge_eV": 2.7, "share_on_the_guest": 0.56}, "film's_strain_energy_eV": 5.36, "atoms_within_3.6_Å_of_the_guest_xyz": "O -1.68 0.60 0.89; O 1.64 -0.35 -1.10; O -0.56 -1.90 -0.33; O 0.63 1.92 -0.34; Te 0.58 -0.42 2.35; O -0.32 0.53 -2.40; Te 1.56 1.16 -2.48; O -0.42 -2.15 2.43; O 1.38 1.81 2.62; Te -3.27 1.26 0.18; Te -0.45 -3.38 0.88"}, "highest_top": {"distance_from_the_lowest_site_Å": 1.2, "film's_bonds_changed_since_then": {"broken": {"Te–O": 3}, "made": {"Te–O": 2}}, "neighbours_Å": "O 1.82, O 2.00, O 2.05, O 2.59, Te 2.63", "guest's_Bader_charge_e": 1.46, "cell's_moment_μB": 3.0, "guest's_Hirshfeld_moment_μB": 1.52, "lowest_empty_level": {"over_the_film's_valence_edge_eV": 1.62, "share_on_the_guest": 0.44}, "film's_strain_energy_eV": 7.4, "atoms_within_3.6_Å_of_the_guest_xyz": "O -1.54 -0.57 0.78; O 1.43 1.39 -0.12; O 0.63 -0.14 -1.95; O -0.91 1.95 1.45; Te 1.21 -0.97 2.13; O 0.13 -2.75 -0.45; O 2.72 -0.92 -0.75; O -1.90 -0.62 -2.37; Te -2.86 0.84 1.37; Te 2.54 0.46 -2.14; O 0.22 -2.62 2.26; O -1.12 3.13 -1.24"}, "hops": [{"top_eV": 3.69, "top_is": "the highest point of a pull or a band, as no saddle converged", "neighbours_at_the_top_Å": "O 1.93, O 1.98, O 2.13, Te 2.47, O 2.58", "next_site_eV": 1.16, "neighbours_there_Å": "O 1.95, O 2.01, O 2.08, O 2.10, Te 2.44, Te 3.21", "guest_moves_Å": 1.4, "film's_largest_move_Å": 1.7, "lesser_sites_passed": 5}, {"top_eV": 4.6, "neighbours_at_the_top_Å": "O 1.82, O 2.00, O 2.05, O 2.59, Te 2.63", "next_site_eV": 1.3, "neighbours_there_Å": "O 2.00, O 2.00, O 2.14, O 2.15, Te 2.50, Te 2.56", "guest_moves_Å": 5.1, "film's_largest_move_Å": 2.8, "lesser_sites_passed": 10}, {"top_eV": 3.91, "top_is": "the highest point of a pull or a band, as no saddle converged", "neighbours_at_the_top_Å": "O 1.87, O 2.12, Te 2.45, Te 2.47, O 2.61, O 2.68", "next_site_eV": 2.07, "neighbours_there_Å": "O 2.01, O 2.03, O 2.06, O 2.22, Te 2.50, Te 2.53", "guest_moves_Å": 0.8, "film's_largest_move_Å": 1.3}, {"top_eV": 4.4, "top_is": "the highest point of a pull or a band, as no saddle converged", "neighbours_at_the_top_Å": "O 1.94, O 2.04, O 2.05, O 2.32, Te 2.41", "next_site_eV": 1.62, "neighbours_there_Å": "O 2.02, O 2.04, O 2.06, O 2.08, Te 2.49, Te 2.63", "guest_moves_Å": 1.9, "film's_largest_move_Å": 2.1}, {"top_eV": 4.32, "top_is": "the highest point of a pull or a band, as no saddle converged", "neighbours_at_the_top_Å": "O 1.83, O 1.96, Te 2.50, Te 2.56, Te 3.37", "next_site_eV": 2.11, "neighbours_there_Å": "O 1.93, O 1.96, O 2.02, O 2.08, Te 2.68", "guest_moves_Å": 3.2, "film's_largest_move_Å": 2.2, "lesser_sites_passed": 1}, {"top_eV": 4.29, "neighbours_at_the_top_Å": "O 1.71, O 1.91, O 2.00, Te 2.76", "next_site_eV": 3.45, "neighbours_there_Å": "O 1.73, O 2.02, O 2.09, O 2.21, Te 2.52", "guest_moves_Å": 4.8, "film's_largest_move_Å": 3.1, "lesser_sites_passed": 4}], "film's_bonds_changed_at_the_end": {"broken": {"Te–O": 25}, "made": {"Te–O": 22, "Te–Te": 1}}, "lasting_change_in_the_film_eV": 2.85}}}, "doubts": ["Some of these results are doubtful; see the notes after them."], "notes_on_the_results": {"doubts": ["The highest top in cell 1 is the highest point of a pull or a band, as no saddle converged, so it's rough.", "In cell 1 the guest leaves the film damaged, so a lower way probably exists, which may be a collective one.", "At the highest top in cell 2, in r²SCAN, r²SCAN+rVV10, PBEsol, HSE06 and DD-PBE0, much of the spin lies in the film, away from the guest.", "At the highest top in cell 2, the state in r²SCAN, r²SCAN+rVV10, PBEsol, HSE06 and DD-PBE0 has a moment of about 3 μB, but the structure was found with 1.", "In cell 2 the guest leaves the film damaged, so a lower way probably exists, which may be a collective one."]}, "run_times": ["further relaxations at one charge, in r²SCAN at the searches' cutoff, in our DFT code, 2 runs (103 atoms): 235 to 271 s each on one H100.", "a stretch of the search for hops, in r²SCAN at the searches' cutoff, in our DFT code, 8 runs (103 atoms): 3 to 4,265 s each on one H100.", "searches for saddles and their ends with a learned potential, and not DFT, 6 runs (103 atoms): 297 to 435 s each on one shared H100.", "relaxations of the film with the guest taken out, in r²SCAN at the searches' cutoff, in our DFT code, 3 runs (102 atoms): 847 to 1,321 s each on 4 vCPUs (AMD EPYC 9755).", "single points in r²SCAN, with the search for lower states, in our DFT code, 9 runs (102 to 103 atoms): 80 to 1,456 s each on 8 vCPUs (AMD EPYC 9755).", "saddles from proposed paths, in r²SCAN at the searches' cutoff, in our DFT code (103 atoms): 288 s on one H100.", "single points in r²SCAN, then r²SCAN+rVV10, then PBEsol, with the search for lower states, in our DFT code, 6 runs (103 atoms): 320 to 548 s each on 8 vCPUs (AMD EPYC 9755).", "single points in HSE06, then DD-PBE0, with the search for lower states, in our DFT code, 6 runs (103 atoms): 28 to 49 s each on one H100."]}